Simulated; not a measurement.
{"formula": "ScAuZnIn", "space_group": "F-43m", "property": "Mössbauer parameters", "of": {"nucleus": "197Au"}, "method": {"name": "r²SCAN", "program": "dft", "known_error": "In our tests on ten salts, and no alloy, its splittings missed the measured ones by 0.4 mm/s on average, and by as much where they were small."}, "notes": ["The parameters are for atoms at rest. They are calculated with harder PAW data than usual. Velocities are for the γ ray of 77.3 keV.", "The line was fitted to shifts from −1.47 to +2.45 mm/s, so one outside that range may be further off.", "The values leave out spin–orbit coupling."], "values": {"sites": {"Au": {"isomer_shift_mm_per_s": null, "quadrupole_splitting_mm_per_s": 0}}}, "structure": {"cell": {"a": 6.666}, "sites": [["Sc", "4a", 0, 0, 0], ["Au", "4c", 0.25, 0.25, 0.25], ["Zn", "4d", 0.75, 0.75, 0.75], ["In", "4b", 0.5, 0.5, 0.5]], "relaxed_in": "r²SCAN", "starting_structure": "a calculated one from the Alexandria database"}, "ground_state": {"method": "r²SCAN", "program": "dft", "energy_above_hull_meV_per_atom": 75, "magnetic_order": "none"}, "notes_on_the_results": {"notes": ["At Au the isomer shift comes out as +4.10 mm/s.", "By Löwdin's projections, Au's d orbitals hold 9.62 electrons. These counts move charge from anions to cations, so they compare only between sites with like neighbours, and to about 0.03 electron.", "The isomer shift is against a source in Pt, from the density at the nucleus by a straight line that is fitted to the measured shifts of 12 sites. It misses those by nearly a fifth of their range, so the shift isn't given as a value."]}, "run_times": {"this_property": ["r²SCAN single point with electric field gradients, 2 runs (4 atoms, 800 eV cutoff): 25 s (17×17×17 k-mesh) and 82 s (24×24×24 k-mesh) on 4 vCPUs (AMD EPYC).", "r²SCAN single point (4 atoms, 14×14×14 k-mesh): 9 s on 4 vCPUs (AMD EPYC).", "Together these used 7.7 vCPU-minutes."]}}